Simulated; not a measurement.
{"material": "amorphous SiO₂/largely crystalline HfO₂ with an oxide layer of Zr", "family": "dipole layers between amorphous silica and largely crystalline hafnia", "design": {"dopant": "Zr", "codopant": null, "share": 50}, "added_cations_1e14_per_cm2": {"Zr": 7.26}, "method": "Learned potentials made this structure. NEP89 quenched the two films, and PET-MAD relaxed them, and then, with every mass set to 25 u, melted the middle of the stack at 5000 K, held it at 3200 K for 4.5 ps, cooled it to 1400 K in 9 ps and then to 100 K, and relaxed it. r²SCAN at 500 eV (PAW, Γ point, dipole correction) then relaxed it for up to 12 steps, towards 0.12 eV/Å. Atoms tagged 0 stayed where the potentials put them, and those tagged 2 moved as one body. The undoped stacks' and crystalline oxides' values were calculated beforehand in the DFT code, with the same PAW files. A threshold shift is the vacuum step of a blank, which is the same stack with a layer of HfO₂, less this stack's.", "check_against_measurements": "This method missed its check: for six elements, differences between mean shifts were 0.32 V off, where 0.25 was allowed and predicting no change gives 0.44. That supports a large change's direction, and not its size. The other quantities are unchecked. No measured shift was compared for Zr.", "limits": "There is no silicon channel, gate metal or fixed charge, and the layer was put at the interface by hand. The potentials have no explicit long-range electrostatics. PET-MAD's energies favour large dipoles more than r²SCAN's do, so it probably exaggerates differences between layers. The slab's free faces can set its gap. The melt's height is fixed by an assumed volume for each oxide, which the added thickness mostly repeats.", "note": "This is one small glass. Its step scatters from glass to glass by 0.6 to 1.2 V, depending on the layer, so only the mean of many is a prediction. A state's shares are as the DFT code divides it among the atoms, and another division would give other shares.", "zero_of_the_shifts": "The blank only adds HfO₂ to HfO₂, which should shift nothing, yet its vacuum step lies 0.26 ± 0.05 V from that of the stack with no layer, for an unknown cause. So the zero of these shifts is unsure by about that much, and those from the blank were mostly more negative than the measured ones. This layer's mean shift is negative from the blank and positive from the stack with no layer, so the calculation doesn't show which way it moves a threshold.", "threshold_shift_of_all_cells_V": {"mean": -0.075, "standard_error": 0.065, "cells": 125, "mean_from_the_stack_with_no_layer": 0.199}, "r2SCAN": {"vacuum_step_hafnia_less_silica_eV": -2.211, "slab_gap_eV": 4.166, "highest_filled_state_shares": {"Si": 0.02, "O": 0.96, "Hf": 0.0, "Zr": 0.02}, "lowest_empty_state_shares": {"Si": 0.0, "O": 0.4, "Hf": 0.57, "Zr": 0.02}, "threshold_shift_V": 0.815, "largest_force_left_eV_per_angstrom": 0.08, "dopants": {"Zr": {"effective_coordination_number": 5.03, "oxygen_bond_angstrom": 2.064, "share_of_its_oxygens_on_Si": 0.3, "share_of_its_oxygens_on_Hf": 0.64}}, "Si_O_Si_bridges": 43, "oxygens_on_one_Si": 10, "O_O_bonds": 0}, "structure_from_the_learned_potentials": {"cell_angstrom": [10.5, 10.5, 29.0], "elements": "Si O O Si O O O O O O O O O O Si O O O O Si O Si O Si O O O Si O O Si O Si Si O O O O O Si O O Si Si Si Si Si O O O O O O Si Si O O O Si Si Si Si O O O O O O Si Si O O O O Hf O O Hf Hf O O Hf O O O O O Hf Hf O O Hf Hf O O Hf O O O O O Hf O O O Hf Hf Hf O O Hf O O O Hf O O O O O O O O Hf O Hf Hf Hf Hf O O O O O O O O Hf Hf Hf Hf O O O O Zr O Zr Zr Zr O O O O Zr O O O Zr Zr O O Zr O O O O O", "tags": "100111110011010010000000101011011001100100010100000110010011110011111001221221222221111112221121211121212221121212221122112211212111221212221111111111111111111111111111", "positions_angstrom": [[5.487, 5.317, 9.813], [6.033, 1.217, 6.224], [3.886, 8.082, 8.54], [0.506, 5.033, 11.048], [9.034, 9.955, 12.86], [6.867, 8.052, 11.866], [9.782, 0.397, 10.135], [7.032, 4.998, 10.249], [4.447, 2.524, 7.951], [1.002, 2.716, 5.188], [9.565, 4.454, 11.628], [7.355, 3.084, 11.852], [8.086, 0.843, 7.91], [1.448, 7.851, 9.633], [3.244, 1.565, 8.481], [6.092, 9.52, 7.757], [6.112, 5.617, 12.952], [9.304, 9.105, 7.959], [6.905, 5.936, 5.953], [1.547, 9.244, 5.791], [5.449, 5.414, 8.203], [9.769, 4.477, 8.42], [0.288, 3.91, 7.32], [2.596, 6.413, 5.914], [7.712, 9.614, 10.0], [10.462, 9.365, 5.512], [0.516, 9.206, 11.632], [6.982, 0.121, 6.927], [4.327, 4.244, 10.134], [1.838, 4.1, 11.265], [2.14, 1.703, 5.802], [5.068, 6.595, 10.741], [3.397, 8.677, 13.243], [4.805, 9.402, 8.728], [7.857, 9.764, 5.858], [8.878, 3.456, 9.358], [0.736, 6.489, 11.731], [8.753, 5.523, 7.73], [1.642, 5.239, 5.316], [3.268, 3.342, 10.962], [5.622, 3.816, 6.052], [9.032, 7.354, 5.896], [8.516, 5.862, 6.166], [10.116, 0.028, 11.73], [4.952, 2.414, 6.4], [8.647, 10.265, 14.404], [9.152, 8.893, 6.324], [4.192, 6.049, 5.895], [2.104, 0.169, 5.25], [2.278, 7.878, 5.209], [9.487, 4.816, 5.305], [2.918, 2.048, 9.999], [7.169, 9.767, 14.827], [5.515, 5.344, 6.568], [2.284, 7.912, 8.292], [5.202, 9.483, 10.281], [2.138, 6.531, 7.469], [2.01, 1.713, 7.439], [8.782, 10.278, 9.001], [1.335, 7.907, 11.228], [5.696, 6.981, 12.207], [8.201, 3.969, 10.785], [3.814, 0.082, 8.318], [1.738, 9.137, 7.395], [0.251, 5.24, 9.466], [3.807, 10.232, 13.305], [4.783, 7.794, 13.312], [6.423, 0.136, 12.237], [6.589, 9.478, 11.13], [0.465, 4.179, 5.73], [3.65, 2.209, 5.453], [2.484, 8.43, 14.538], [7.335, 10.041, 23.746], [2.087, 3.03, 23.763], [7.808, 8.374, 19.668], [2.087, 10.035, 23.751], [4.53, 6.527, 23.812], [2.43, 4.741, 19.662], [5.959, 3.03, 22.272], [9.774, 3.034, 23.809], [7.334, 3.038, 23.739], [0.714, 10.036, 22.279], [9.776, 6.537, 23.803], [3.388, 2.965, 19.894], [6.246, 6.554, 20.214], [6.473, 8.342, 18.165], [7.41, 4.345, 14.897], [5.251, 9.942, 18.11], [7.59, 4.855, 19.602], [2.086, 6.537, 23.762], [4.53, 3.025, 23.807], [0.716, 3.037, 22.288], [10.257, 6.38, 18.49], [0.908, 6.46, 20.193], [10.099, 4.785, 21.994], [4.98, 6.69, 18.626], [2.123, 8.283, 21.8], [6.229, 10.044, 20.107], [8.717, 3.024, 19.704], [3.244, 2.654, 16.824], [7.371, 8.285, 21.795], [2.213, 8.116, 19.71], [10.098, 8.286, 21.988], [8.771, 6.538, 19.927], [2.126, 4.788, 21.807], [8.629, 8.286, 23.377], [3.379, 1.278, 23.385], [7.6, 1.316, 19.579], [3.465, 6.505, 20.038], [7.373, 4.793, 21.79], [2.052, 1.37, 19.738], [4.53, 10.028, 23.81], [9.598, 9.826, 15.658], [9.776, 10.036, 23.802], [8.626, 1.285, 23.374], [7.37, 1.286, 21.788], [9.028, 4.84, 18.033], [9.416, 8.201, 18.099], [10.098, 1.288, 21.99], [4.843, 1.278, 21.988], [1.287, 9.965, 20.08], [0.863, 3.018, 20.105], [4.848, 4.782, 21.997], [3.378, 8.277, 23.385], [8.812, 10.178, 19.496], [2.622, 0.711, 16.533], [8.626, 4.785, 23.377], [7.83, 2.615, 15.859], [5.96, 10.031, 22.277], [6.209, 3.396, 16.944], [4.652, 6.879, 16.54], [3.811, 8.516, 18.512], [2.123, 1.29, 21.8], [4.846, 8.279, 21.994], [9.836, 3.147, 16.036], [7.336, 6.536, 23.756], [1.106, 4.624, 18.104], [0.717, 6.536, 22.285], [5.965, 6.532, 22.282], [3.382, 4.778, 23.39], [10.133, 3.091, 18.166], [8.736, 1.472, 17.622], [8.731, 1.422, 14.468], [1.509, 7.334, 18.006], [2.782, 8.149, 11.863], [2.656, 4.298, 15.635], [1.506, 3.814, 14.172], [5.884, 3.618, 13.137], [5.99, 5.222, 16.018], [2.762, 7.799, 16.367], [6.599, 5.622, 17.952], [4.407, 10.223, 16.207], [1.546, 9.596, 17.053], [3.642, 0.769, 18.589], [4.77, 2.781, 18.347], [4.049, 4.81, 18.244], [6.17, 3.139, 19.971], [0.229, 1.362, 12.391], [10.053, 10.098, 17.548], [5.591, 0.186, 14.022], [6.109, 2.049, 14.52], [6.205, 1.196, 18.093], [0.242, 2.316, 14.16], [0.925, 1.378, 17.99], [1.487, 1.154, 15.033], [4.14, 3.021, 12.313], [4.514, 4.456, 14.902], [2.011, 6.095, 15.836]]}, "structure_after_r2SCAN": {"cell_angstrom": [10.5, 10.5, 29.0], "elements": "Si O O Si O O O O O O O O O O Si O O O O Si O Si O Si O O O Si O O Si O Si Si O O O O O Si O O Si Si Si Si Si O O O O O O Si Si O O O Si Si Si Si O O O O O O Si Si O O O O Hf O O Hf Hf O O Hf O O O O O Hf Hf O O Hf Hf O O Hf O O O O O Hf O O O Hf Hf Hf O O Hf O O O Hf O O O O O O O O Hf O Hf Hf Hf Hf O O O O O O O O Hf Hf Hf Hf O O O O Zr O Zr Zr Zr O O O O Zr O O O Zr Zr O O Zr O O O O O", "tags": "100111110011010010000000101011011001100100010100000110010011110011111001221221222221111112221121211121212221121212221122112211212111221212221111111111111111111111111111", "positions_angstrom": [[5.528, 5.304, 9.813], [6.033, 1.217, 6.224], [3.886, 8.082, 8.54], [0.495, 5.038, 11.048], [9.099, 9.844, 12.648], [6.94, 7.998, 11.821], [9.861, 0.349, 10.028], [7.081, 5.027, 10.266], [4.447, 2.524, 7.951], [1.002, 2.716, 5.188], [9.584, 4.377, 11.634], [7.328, 3.012, 11.734], [8.086, 0.843, 7.91], [1.372, 7.814, 9.58], [3.244, 1.565, 8.481], [6.092, 9.52, 7.757], [6.081, 5.703, 13.128], [9.304, 9.105, 7.959], [6.905, 5.936, 5.953], [1.547, 9.244, 5.791], [5.449, 5.414, 8.203], [9.769, 4.477, 8.42], [0.288, 3.91, 7.32], [2.596, 6.413, 5.914], [7.773, 9.547, 9.944], [10.462, 9.365, 5.512], [0.749, 9.292, 11.604], [6.982, 0.121, 6.927], [4.423, 4.186, 10.188], [1.867, 4.16, 11.229], [2.14, 1.703, 5.802], [5.095, 6.54, 10.793], [3.379, 8.789, 12.959], [4.805, 9.402, 8.728], [7.857, 9.764, 5.858], [8.883, 3.43, 9.33], [0.651, 6.512, 11.72], [8.753, 5.523, 7.73], [1.642, 5.239, 5.316], [3.263, 3.331, 10.951], [5.622, 3.816, 6.052], [9.032, 7.354, 5.896], [8.516, 5.862, 6.166], [10.198, 0.01, 11.604], [4.952, 2.414, 6.4], [8.673, 10.142, 14.183], [9.152, 8.893, 6.324], [4.192, 6.049, 5.895], [2.104, 0.169, 5.25], [2.278, 7.878, 5.209], [9.487, 4.816, 5.305], [2.891, 2.059, 9.984], [7.201, 9.634, 14.629], [5.515, 5.344, 6.568], [2.284, 7.912, 8.292], [5.244, 9.418, 10.269], [2.138, 6.531, 7.469], [2.01, 1.713, 7.439], [8.8, 10.274, 8.959], [1.338, 7.873, 11.171], [5.728, 7.003, 12.226], [8.219, 3.934, 10.75], [3.814, 0.082, 8.318], [1.738, 9.137, 7.395], [0.217, 5.247, 9.478], [3.806, 10.335, 12.896], [4.827, 8.007, 13.213], [6.53, 0.118, 12.115], [6.663, 9.419, 11.062], [0.465, 4.179, 5.73], [3.65, 2.209, 5.453], [2.427, 8.705, 14.252], [7.434, 9.989, 23.276], [2.186, 2.978, 23.294], [7.92, 8.279, 19.226], [2.186, 9.983, 23.282], [4.629, 6.475, 23.343], [2.535, 4.712, 19.195], [6.058, 2.978, 21.802], [9.873, 2.982, 23.34], [7.433, 2.985, 23.27], [0.813, 9.983, 21.81], [9.875, 6.485, 23.334], [3.49, 2.95, 19.449], [6.346, 6.492, 19.757], [6.57, 8.315, 17.756], [7.441, 4.081, 14.522], [5.363, 9.915, 17.662], [7.676, 4.808, 19.119], [2.186, 6.485, 23.292], [4.629, 2.973, 23.338], [0.815, 2.984, 21.819], [10.354, 6.34, 18.035], [1.005, 6.39, 19.72], [10.198, 4.733, 21.524], [5.079, 6.666, 18.172], [2.222, 8.231, 21.33], [6.286, 10.077, 19.63], [8.791, 2.977, 19.27], [3.37, 2.516, 16.43], [7.47, 8.232, 21.325], [2.301, 8.086, 19.227], [10.197, 8.234, 21.518], [8.875, 6.46, 19.501], [2.225, 4.735, 21.337], [8.728, 8.233, 22.907], [3.478, 1.226, 22.915], [7.689, 1.249, 19.133], [3.556, 6.472, 19.587], [7.472, 4.741, 21.321], [2.19, 1.338, 19.28], [4.629, 9.975, 23.34], [9.663, 9.681, 15.398], [9.875, 9.983, 23.333], [8.725, 1.233, 22.904], [7.469, 1.234, 21.318], [9.164, 4.797, 17.637], [9.521, 8.134, 17.728], [10.197, 1.236, 21.52], [4.942, 1.226, 21.519], [1.361, 9.931, 19.627], [0.975, 3.004, 19.639], [4.947, 4.729, 21.528], [3.478, 8.225, 22.916], [8.898, 10.087, 19.152], [2.628, 0.663, 16.067], [8.725, 4.733, 22.907], [7.726, 2.42, 15.642], [6.059, 9.979, 21.808], [6.317, 3.497, 16.678], [4.767, 6.89, 16.115], [3.93, 8.488, 18.106], [2.222, 1.238, 21.33], [4.946, 8.227, 21.525], [9.728, 3.1, 15.736], [7.435, 6.484, 23.286], [1.296, 4.508, 17.512], [0.816, 6.484, 21.816], [6.064, 6.479, 21.813], [3.481, 4.726, 22.92], [10.216, 3.025, 17.748], [8.902, 1.339, 17.315], [8.72, 1.286, 14.254], [1.649, 7.212, 17.546], [2.85, 7.952, 11.707], [2.679, 4.348, 15.509], [1.503, 3.793, 14.105], [5.857, 3.514, 13.017], [6.123, 5.3, 15.528], [2.886, 7.845, 15.956], [6.751, 5.698, 17.472], [4.423, 10.09, 15.79], [1.675, 9.547, 16.814], [3.808, 0.712, 18.219], [4.867, 2.738, 17.898], [4.114, 4.78, 17.773], [6.26, 3.031, 19.538], [0.197, 1.409, 12.199], [10.175, 10.049, 17.24], [5.571, 0.032, 13.825], [6.047, 1.906, 14.336], [6.388, 1.154, 17.474], [0.147, 2.387, 13.929], [1.063, 1.359, 17.561], [1.317, 1.082, 14.753], [4.058, 2.938, 12.314], [4.577, 4.357, 14.747], [2.188, 6.198, 15.266]]}, "run_times": ["melt and quench of 2 cells with the learned potential PET-MAD, 64 runs (168 atoms): 2,068 to 5,684 s each on 4 vCPUs (AMD EPYC, Intel Xeon).", "r²SCAN relaxation, 127 runs (168 atoms): 86 to 1,013 s each on 16 vCPUs (AMD EPYC, Intel Xeon).", "HSE06 single point, 4 runs (168 atoms): 453 to 601 s each on 16 vCPUs (AMD EPYC)."]}